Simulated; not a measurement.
{"formula": "UTeO5", "space_group": "Pbcm", "property": "band gap", "method": {"name": "HSE06, without phonons or spin–orbit coupling, but for the values that name the coupling", "program": "dft", "known_error": ""}, "notes": ["The change that spin–orbit coupling makes to the gap is from HSE06 made self-consistent with it.", "Coordinates of k are in the reciprocal axes of the conventional cell.", "The remaining notes are on the crystal's structure and ground state.", "The crystal's relaxation began in space group Pca2_1 with 28 atoms in the primitive cell, and ended within 0.03 Å of the higher symmetry of space group Pbcm."], "caution": "The crystal's structure or ground state is in some doubt; see the notes after the results.", "structure": {"cell": {"a": 5.278, "b": 9.28, "c": 7.945}, "sites": [["U", "4a", 0, 0, 0], ["Te", "4d", 0.376, 0.2444, 0.25], ["O", "4c", 0.2453, 0.25, 0], ["O", "4d", 0.0783, 0.1262, 0.25], ["O", "4d", 0.2203, 0.4265, 0.25], ["O", "8e", 0.2823, 0.5983, 0.5533]], "relaxed_in": "r²SCAN+rVV10", "starting_structure": "a calculated one from the Materials Project"}, "values": {"band_gap_eV": 3.95, "gap_type": "indirect", "valence_top_at": "zone-boundary point k = (0.5, 0, 0)", "conduction_bottom_at": "Γ", "least_direct_gap_eV": 3.99, "least_direct_gap_at": "zone-boundary point k = (0.5, 0, 0)", "band_gap_with_spin_orbit_eV": 3.64, "gap_type_with_spin_orbit": "indirect, but nearly direct", "least_direct_gap_with_spin_orbit_eV": 3.66}, "ground_state": {"method": "r²SCAN+rVV10", "program": "dft", "energy_above_hull_meV_per_atom": 0, "band_gap_eV": 2.3, "band_gap_with_spin_orbit_eV": 1.94, "magnetic_order": "none"}, "notes_on_the_results": {"notes": ["A uranyl group also absorbs light from about 2.5 eV (Skrodzki et al., 2018, Sci. Rep. 8, 11629), by an excitation within the group, which a band gap leaves out.", "The remaining notes are on the crystal's structure and ground state.", "The crystal's relaxation moved far from the starting structure."]}, "run_times": {"this_property": ["HSE06 single point with band energies, 2 runs (28 atoms): 2.2 min (18 k-points, bands at 1 k-point) and 6.4 min (45 k-points, bands at 7 k-points) on 16 vCPUs (AMD EPYC).", "HSE06+SOC single point with band energies (28 atoms, 18 k-points, bands at 1 k-point): 18 min on 16 vCPUs (AMD EPYC).", "Together these used 7.0 vCPU-hours."]}}